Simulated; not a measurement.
{"formula": "MnIn4SnS8", "space_group": "R3m", "property": "surface energy and work function", "of": {"face": "(0 2 -2 1)", "terminations": ["S (out of 3 S), with S at 0.25 Å, In at 0.44 Å, 2 In (out of In2Sn) at 0.93 Å and S at 1.52 Å beneath it as cut", "Sn (out of In2Sn), with In at 0.26 Å, 2 S (out of 3 S) at 1.04 Å and Mn at 1.76 Å beneath it as cut"]}, "method": {"name": "r²SCAN on a slab", "program": "dft", "known_error": "In our r²SCAN tests on four faces of Fe and Ni, work functions were 0.25 to 1.0 eV too low, and Fe's mean surface energy matched measurement; other magnets' are untested."}, "notes": ["The slab was started in the crystal's magnetic order, and no other was tried at the face.", "The surface stress is rough: in our test on one face of a metal, it went from 0.8 to 1.9 N/m with the mesh and the thickness.", "The moments are sizes, for each element's outermost atoms, however deep those lie. Each is within a sphere whose radius is about 0.4 of its atom's shortest bond, so a change in that bond at the face changes the value by that alone.", "The cut isn't flat, but goes round some atoms.", "The cut breaks 7.1 In–S (2.55 to 2.70 Å), 2.0 Sn–S (2.58 Å), 1.0 In–Sn (3.20 Å) and 1.0 Mn–S (2.55 Å) bonds per nm², besides 2.0 Sn–S (3.32 Å) contacts, for the two new faces together.", "The slab's two sides differ, so its energy and stress are their means, and any pair of numbers is in the order of the terminations.", "The slab is bare and stoichiometric. A learned potential (PET-OMat) chose its cut and starting positions, from which r²SCAN relaxed it, with its middle held. A reconstruction may have been missed, and no other thickness was tried.", "The values leave out spin–orbit coupling.", "The remaining notes are on the crystal's structure and ground state.", "Without a U, r²SCAN can turn an insulating sulfide or selenide with moments into a metal, as r²SCAN did GaV₄S₈ in our tests, though most such metals had no gap in HSE06 either.", "r²SCAN can give a metal moments that are too large, or that the real one lacks, and can choose the wrong order."], "caution": "Some of these results are doubtful; see the notes after them.", "structure": {"cell": {"a": 7.693, "c": 18.889}, "sites": [["Mn", "3a", 0, 0, 0], ["In", "3a", 0, 0, 0.3669], ["In", "9b", 0.1572, 0.8428, 0.8292], ["Sn", "3a", 0, 0, 0.5362], ["S", "3a", 0, 0, 0.2329], ["S", "3a", 0, 0, 0.7519], ["S", "9b", 0.1537, 0.8463, 0.0807], ["S", "9b", 0.1816, 0.8184, 0.5836]], "relaxed_in": "r²SCAN", "starting_structure": "a calculated one from the Alexandria database", "slab": {"atoms": 56, "thickness_A": 13.1, "surface_cell": {"a": 7.69, "b": 13.35, "gamma": 106.7}}}, "values": {"mean_surface_energy_J_per_m2": 0.32, "work_function_eV": [5.48, 4.85], "mean_tensile_surface_stress_averaged_over_directions_N_per_m": 1.2, "outer_atoms_move_out_from_slab_middle_A": [{"S": -0.13}, {"Sn": -0.27}], "moment_within_spheres_of_topmost_atoms_μB": [{"Mn": 4.13}, {"Mn": 4.25}], "their_moment_within_spheres_in_the_crystal_μB": [{"Mn": 4.28}, {"Mn": 4.28}]}, "ground_state": {"method": "r²SCAN", "program": "dft", "energy_above_hull_meV_per_atom": 64, "magnetic_order": "ferromagnetic", "kind_of_order_is_decided_in_this_method": false}, "notes_on_the_results": {"notes": ["Relaxing forms new Sn–S bonds of 2.62 Å in place of severed ones.", "It moves Sn atoms by up to 1.4 Å, so the values are of a face that has rearranged, and may no longer end as it was cut.", "The atoms of so soft a crystal can stay where the learned potential left them, with forces under the limit, so the outer atoms' moves are unsure.", "Another cut of this face gives 0.38 J/m², as the mean of its two sides.", "The remaining notes are on the crystal's structure and ground state.", "The crystal's relaxation moved far from the starting structure.", "The magnetic order is undecided, since the orders that were compared may have ended in different structures or states."]}, "run_times": {"this_property": ["The learned potential PET-OMat, first guess at the structure, which DFT may not use (14 atoms): 8 s on 4 vCPUs (Intel Xeon).", "The learned potential PET-OMat, screening and relaxations of candidate slabs, 3 runs (at most 96 atoms): from 82 s (1 face) to 4.1 min (12 faces) on 16 vCPUs (AMD EPYC), summing to 7.2 min.", "r²SCAN relaxation in a fixed cell, 6 runs (spin-polarised, cell with vacuum): from 66 s (28 atoms, 25 k-points, 7 steps) to 4.7 min (56 atoms, 15 k-points, 6 steps) on 16 vCPUs, summing to 16 min.", "r²SCAN single point, 11 runs (spin-polarised): from 43 s (28 atoms, 64 k-points, cell with vacuum) to 6.8 min (56 atoms, 64 k-points, cell with vacuum) on 16 vCPUs, summing to 35 min.", "r²SCAN single point with band energies (28 atoms, 64 k-points, bands at 13 k-points, spin-polarised, cell with vacuum): 94 s on 16 vCPUs (AMD EPYC).", "Together these used 16 vCPU-hours.", "These runs were for 6 cuts of its faces together."]}}